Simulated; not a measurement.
{"formula": "Hf2Co3CuAl2", "space_group": "P3m1", "property": "plasma frequency and Fermi velocity", "method": {"name": "r²SCAN", "program": "The DFT code and BoltzTraP2 26.3.1", "known_error": "In our tests on 28 metals, its plasma frequencies missed the measured ones by 13% in the median and were mostly too high, most of all in the magnets Fe and FeSn, at 1.7 and 2.6 times the measured."}, "notes": ["BoltzTraP2 interpolated the bands from 783 irreducible k-points. The sums over the Fermi surface are at 300 K, without spin–orbit coupling, averaged over magnetic domains. The plasma frequency is Drude's, unscreened. All electrons are taken to have one mean free path λ, which isn't calculated. Correlations that make electrons heavier are left out.", "These are the figures of the magnetic order that is given, and can change much with that order.", "The remaining notes are on the crystal's structure and ground state.", "r²SCAN puts the magnetic metals Cr, Fe and Co too low in energy beside many of their compounds, so one that has been made can seem unstable, most of all where that element is among its competing phases.", "r²SCAN can give a metal moments that are too large, or that the real one lacks, and can choose the wrong order."], "values": {"plasma_frequency_eV": 2.36, "rms_fermi_velocity_1e5_m_per_s": 2.42, "resistivity_times_mean_free_path_1e-16_ohm_m2": 23.0, "lowest_plasma_frequency_eV": 1.63, "highest_plasma_frequency_eV": 2.65, "resistivity_times_mean_free_path_along_best_axis_1e-16_ohm_m2": 18.4, "resistivity_times_mean_free_path_along_worst_axis_1e-16_ohm_m2": 45.5}, "structure": {"cell": {"a": 4.133, "c": 7.885}, "sites": [["Hf", "1a", 0, 0, 0], ["Hf", "1b", "1/3", "2/3", 0.4832], ["Co", "1a", 0, 0, 0.3411], ["Co", "1a", 0, 0, 0.6444], ["Co", "1b", "1/3", "2/3", 0.1488], ["Cu", "1b", "1/3", "2/3", 0.8265], ["Al", "1c", "2/3", "1/3", 0.2348], ["Al", "1c", "2/3", "1/3", 0.7317]], "relaxed_in": "r²SCAN", "starting_structure": "a calculated one from the Open Quantum Materials Database"}, "ground_state": {"method": "r²SCAN", "program": "dft", "energy_above_hull_meV_per_atom": 130, "magnetic_order": "antiferromagnetic"}, "notes_on_the_results": {"notes": ["The plasma frequency is 2.65 eV in the ab plane and 1.63 along c, with a root mean square of 2.36. On their own k-mesh, these sums have 0.53 states per eV and atom at the Fermi level.", "The resistivity times λ is 18.4 × 10⁻¹⁶ Ω m² in the ab plane and 45.5 along c, with a harmonic mean of 23.0."]}, "run_times": {"this_property": ["r²SCAN single point with band energies, 6 runs (16 atoms, 384 k-points, spin-polarised): from 89 s (bands at 320 k-points) to 4.8 min (bands at 391 k-points) on 16 vCPUs, summing to 18 min.", "BoltzTraP2, band interpolation and Boltzmann transport, 3 runs (16 atoms, 16 bands): from 5 s (112 irreducible k-points) to 7 s (783 irreducible k-points) on 4 vCPUs (AMD EPYC), summing to 17 s.", "Together these used 4.9 vCPU-hours."]}}